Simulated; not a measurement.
{"molecule": "Me2C=CH2", "what": "The cross section and rate for the ionisation of isobutene by electrons, with its polarisability, in the gas", "formula": "C4H8", "smiles": "C=C(C)C", "about": "Each species is calculated as one molecule in vacuum, in its lowest form found. Molecules are chosen to fill series, and some have never been made.", "series": ["The ions of unsaturated hydrocarbons, in the gas"], "method": {"structure": "The lowest form found of the neutral, a singlet, from starts that the learned potential OrbMol-v2 proposed. It was relaxed in ωB97X-D3(BJ), in PySCF.", "cross_section": "The binary-encounter-Bethe (BEB) model of Kim and Rudd (Phys. Rev. A 50, 3954), a formula with no fitted constant, on the binding and kinetic energies of Hartree–Fock orbitals from PySCF 2.15.1. Those are in def2-TZVP. The level with the largest share (100%) of the orbital that ωB97X-D3(BJ)'s ion lacks is moved to ωB97M-V's vertical ionisation energy, as is any that lies above that, and the others keep Hartree–Fock's energies, which are often too deep. The rates depend strongly on those levels, so they're rougher than the peak. It's the total over all the ions that a collision gives, but leaves out excitation followed by autoionisation. Orbitals of like energies are listed together.", "on_G₀W₀'s_levels": "The same sum, on ωB97X-D3(BJ)'s orbitals in that basis, with their binding energies from PySCF's G₀W₀ (density-fitted, by analytic continuation), and with no level moved. Each estimates a band of the photoelectron spectrum, without spin–orbit coupling, though beyond about 20 eV a real band often breaks up into satellites. Levels that DFT puts deeper than 40 eV only keep DFT's energies, and are marked so. A level's make-up is Löwdin's, in the free atoms' orbitals.", "dipole_and_polarisability": "ωB97M-V without its VV10 term, in PySCF, with all electrons in x2c-TZVPPall and diffuse functions. The polarisability is the electronic part alone, from the dipole in small static fields."}, "checks_against_measurements": ["On 13 measured peak cross sections of main-group molecules (etchants, CO2 and halides of Si, Ga, Ge and Sn), BEB on Hartree–Fock's levels is off by a mean of 1.54 Å² (20.6%), and it misses the limits that were set beforehand (20% in values, 50% in their differences, and 85% of those with the right sign). Its mean signed error is -9.8%, and its largest is 3.71 Å². Its differences between related molecules are 38% off, and 10 of the 11 that are clearly not zero have the right sign. On those 13, BEB on G₀W₀'s levels is off by 22.7%, and misses the limits too. On 7 more (alcohols, oxides of nitrogen and C2H2), which are too few to judge, the two are off by 12.5% and 20.6%, or 16.1% and 19.5% with a rough value for SiMe4.", "The rates, and the cross sections away from the peak, aren't checked.", "On 240 measured photoelectron bands up to 20 eV, of 50 small closed-shell molecules with no metal (matched in order), G₀W₀ is off by a mean of 0.24 eV (1.6%) and at most 1.0 eV, which passes the limit of 3% that was set beforehand. On 58 measured first bands of closed shells, many with heavy atoms, G₀W₀ is off by a mean of 0.15 eV (1.3%) and at most 0.5 eV, which passes the limit of 3% that was set beforehand. Radicals' aren't checked.", "On 16 measured polarisabilities (of hydrides, halides, three metallocenes and OsO4), ωB97M-V is off by a mean of 0.31 Å³ (3.6%), which passes the limit of 6% that was set beforehand, as do its trends. Its mean signed error is -2.2%, and its largest is 0.93 Å³. Its differences between related molecules are 11% off, and 23 of the 23 that are clearly not zero have the right sign."], "vertical_ionisation_energy_eV": {"ωB97M-V": 9.29, "PBE0-D3(BJ)": 9.21, "r²SCAN-D4": 9.13, "B2GP-PLYP-D3(BJ)": 9.35, "CCSD(T)": 9.56}, "Hartree–Fock_orbitals_[binding_eV,kinetic_eV,electrons]": [[9.5, 28.0, 2, "moved to the ionisation energy"], [13.0, 34.8, 2], [14.0, 34.3, 2], [14.2, 28.9, 2], [14.6, 27.1, 2], [16.1, 23.9, 2], [16.7, 27.8, 4], [19.5, 35.1, 2], [25.4, 36.6, 4], [29.6, 38.3, 2], [305.3, 435.9, 8]], "BEB_cross_section_Å²": {"10 eV": 0.12, "12 eV": 0.471, "15 eV": 1.18, "20 eV": 3.33, "30 eV": 6.72, "50 eV": 9.6, "70 eV": 10.2, "100 eV": 9.95, "200 eV": 7.87, "500 eV": 4.59, "1000 eV": 2.78}, "its_peak": {"eV": 74, "Å²": 10.2}, "BEB_rate_coefficient_for_Maxwellian_electrons_m³_per_s": {"kT = 2 eV": {"value": 2.4e-16, "with_the_methods'_highest_and_lowest_ionisation_energies": [2.1e-16, 2.7e-16]}, "kT = 3 eV": {"value": 1.9e-15, "with_the_methods'_highest_and_lowest_ionisation_energies": [1.7e-15, 2e-15]}, "kT = 5 eV": {"value": 1.2e-14, "with_the_methods'_highest_and_lowest_ionisation_energies": [1.2e-14, 1.3e-14]}, "kT = 10 eV": {"value": 6.7e-14, "with_the_methods'_highest_and_lowest_ionisation_energies": [6.5e-14, 6.8e-14]}}, "on_G₀W₀'s_levels": {"G₀W₀_levels_[binding_eV,kinetic_eV,electrons,make-up]": [[9.5, 29.8, 2, "88% C 2p"], [12.2, 35.4, 2, "74% C 2p, 23% H 1s"], [13.1, 35.5, 2, "71% C 2p, 26% H 1s"], [13.5, 29.6, 2, "57% C 2p, 41% H 1s"], [13.9, 27.7, 2, "59% C 2p, 38% H 1s"], [15.2, 24.4, 2, "67% C 2p, 28% H 1s"], [15.6, 28.1, 4, "68% C 2p, 26% H 1s"], [17.8, 36.0, 2, "42% C 2p, 30% H 1s"], [22.2, 38.7, 2, "46% C 2s, 26% H 1s"], [22.7, 36.1, 2, "48% C 2s, 32% H 1s"], [25.6, 38.8, 2, "70% C 2s"], [279.3, 435.4, 8, "99% C 1s", "DFT's"]], "BEB_cross_section_Å²": {"10 eV": 0.0689, "12 eV": 0.386, "15 eV": 1.32, "20 eV": 3.85, "30 eV": 7.59, "50 eV": 10.6, "70 eV": 11.2, "100 eV": 10.8, "200 eV": 8.5, "500 eV": 4.94, "1000 eV": 2.98}, "its_peak": {"eV": 72, "Å²": 11.2}, "BEB_rate_coefficient_for_Maxwellian_electrons_m³_per_s": {"kT = 2 eV": 2.4e-16, "kT = 3 eV": 2e-15, "kT = 5 eV": 1.4e-14, "kT = 10 eV": 7.5e-14}, "agreement": "Its first level, at 9.54 eV, is 3% above ωB97M-V's vertical ionisation energy. Its peak is 9% above that on Hartree–Fock's levels, and its rate at kT = 3 eV is 6% above theirs."}, "in_ωB97M-V": {"dipole_moment_D": 0.56, "mean_polarisability_Å³": 7.86}, "atoms_in_ωB97X-D3(BJ)_Å": "C 0.000 0.000 0.000; C 0.427 -1.063 0.672; C 1.877 -1.464 0.704; C -0.507 -1.948 1.453; H 0.686 0.632 -0.554; H -1.050 0.273 -0.019; H 2.004 -2.477 0.309; H 2.252 -1.474 1.733; H 2.496 -0.783 0.117; H -0.463 -2.977 1.081; H -1.539 -1.600 1.389; H -0.214 -1.979 2.508", "run_times": ["ωB97X-D3(BJ) relaxations of a neutral species, with its vibrations, and its single points in four functionals and with spin–orbit coupling, and its ions at that structure, its Hartree–Fock orbitals and its dipole in small fields, in PySCF (12 atoms): 411 s on 4 vCPUs (AMD EPYC).", "ωB97X-D3(BJ) single points of a neutral and its cation, with the neutral's Hartree–Fock orbitals and G0W0 levels, in PySCF (12 atoms): 19 s on 4 vCPUs (AMD EPYC)."]}